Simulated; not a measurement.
{"formula": "SiC", "crystal": "3C-SiC", "space_group": "F-43m", "property": "how much a point defect lowers the lattice thermal conductivity", "of": {"defect": "Cu between the atoms", "charge": 1, "unpaired_electrons": 0, "masses_amu": {"Cu": 63.5}, "1e20_per_cm3_as_percent_of_the_atoms": 0.1}, "series": ["Defects between the atoms in 3C-SiC, at a charge of +1, as scatterers of heat", "Cu between the atoms in 3C-SiC, at each charge, as a scatterer of heat", "Cu between the atoms in different crystals, at a charge of +1, as a scatterer of heat"], "method": {"programs": "VASP 6.6.1 for the forces, phono3py 4.13 for three-phonon scattering and the Boltzmann equation, FourPhonon 1.3 for four-phonon scattering, and our own scripts for the sum over the three lowest branches, isotope scattering (by Tamura's formula), relaxations, force constants and T-matrix", "steps": ["The defect's spin and starting structure were taken from a separate search of ours in VASP, among several structures. By that search's energies in r²SCAN, set against HSE06's band edges, this is its stable charge for Fermi levels from 0 to 2.19 eV above the valence-band top, in a gap of 2.23 eV.", "It was relaxed in r²SCAN in supercells of 64 and 216 sites, and from r²SCAN's structure in HSE06 and in PBEsol in 64, each at that method's own lattice constants, in a uniform background charge. Since one k-point can distort a defect in the small supercell, r²SCAN relaxed it there with 4 symmetric ones, and the force that one alone then leaves was taken out of the other two methods' relaxations. Its distances and stretching constants are given for the large supercell in r²SCAN, and for the small one in the other two.", "In each of those, force constants were calculated for the guest and its first neighbours, and for any far-moved or spin-bearing atoms and their neighbours, by moves of ±0.02 Å, with symmetry used for equivalent atoms. HSE06 and PBEsol take the change from the small supercell to the large one from r²SCAN. Further out, to about 8 Å, the change in the force constants comes from the defect's strain and the pure crystal's third-order constants.", "Each phonon's rate of scattering is the T-matrix's, which holds to all orders for one defect in an endless crystal (after Mingo and others, 2010). It's averaged over the defect's orientations, multiplied by the concentration, and added to the phonon's other rates. A rate that is given for a frequency is a weighted mean over the phonons within about 12% of it, each scaled to it as the fourth power (or within about 20% and as the square, for the pure crystal's). So near a sharp resonance it can be far from the rate at that very frequency. Mass and bonds interfere, so their separate parts don't add up to the whole. A resonance here is a frequency at which one scattering channel's phase shift rises through an odd multiple of π/2, where that channel scatters as strongly as it can. It may be sharp or very broad, and is counted only if the shift goes on by at least 0.1π before it falls back. The shifts are found with the crystal's spectrum smoothed over about 0.2% of its highest frequency, so a resonance that needs a sharper feature of that spectrum, such as a flat band's edge, isn't counted. In 200 tests on coarser grids of frequencies and wavevectors, 96% gave the same result within 3%. In the others the lowest resonance moved by up to 60%, or was found on only one grid.", "The pure crystal was relaxed in each method, at 0 K and with no thermal expansion. HSE06's was relaxed in r²SCAN with the hybrid's change in the forces and stress added, as found in a supercell of 64 atoms.", "Its harmonic force constants come from moving each atom by ±0.02 Å, in r²SCAN in a supercell of 216 atoms. HSE06's and PBEsol's are those, plus the method's own difference from r²SCAN in 64 atoms. Each supercell has one k-point, away from Γ, and a cutoff of 420 eV. The dipoles' long-range part has VASP's Born charges in PBEsol, and the electronic permittivity in r²SCAN from our DFT code. It's multiplied by 1.02 in HSE06 and 0.92 in PBEsol, as fitted to their distant force constants.", "Its third- and fourth-order constants were fitted to the forces in small, randomly shaken supercells, in r²SCAN and in PBEsol. HSE06 has no fit of its own. It takes r²SCAN's, with the third order multiplied by 1.02, the ratio of the two methods' cubic forces in one shaken supercell.", "The conductivity is the lattice's alone, with three-phonon, four-phonon and natural isotope scattering, and is a mean over directions unless one is named. Relaxation times were summed over a mesh of 29,791 wavevectors, except in the three lowest branches, which our own script summed over 6,000 distinct ones that crowd towards Γ. There the three- and four-phonon rates are interpolated, with the three-phonon ones near Γ calculated on meshes two and four times as fine. For longer waves than were calculated, both are taken to fall as the square of the frequency. What the full solution of the Boltzmann equation adds to the relaxation times' result was taken from a mesh of 9,261 wavevectors, and the tunnelling between branches was added."], "known_error": "This method missed our pass mark against measurements at 300 K. For 11 impurities that give few free carriers, r²SCAN's added thermal resistivity is typically off by a factor of 1.6, either way, where the mark was 1.5. The worst three are off by 2.5 to 3, and the conductivity itself typically by 22%. Of 21 pairs of their samples that differ clearly, 15 are in the right order. A twelfth impurity gave no result. No interstitial is in that check. It's much worse for dopants that give free carriers. For five in Si, 3C-SiC and GaN, the measured added resistivity is typically four times r²SCAN's, and can be far more, probably because the carriers' own scattering is left out. So these values aren't those of a crystal with that many free carriers. The change in the force constants is cut off beyond the nearest atoms, in every method alike. Against r²SCAN's own forces for a frozen sound wave, on ten dopants, that put the bonds' part of the scattering off by about 10% in the middle of the acoustic band, and by a typical factor of 1.5 (2.7 at worst) at the lowest frequencies tested, either way. Against published calculations of 12 defects, r²SCAN's added resistivity is within 40% for nine. For three shallow dopants it's about two to four times smaller than theirs, which we haven't explained."}, "results": {"r²SCAN": {"mean_conductivity_at_300_K_without_free_carriers_W_per_m_K": {"pure": 477, "1e17 per cm³": 474, "1e18 per cm³": 452, "1e19 per cm³": 370, "1e20 per cm³": 202, "1e21 per cm³": 64.7}, "defects_per_cm3_that_lower_it_by": {"a tenth": 2.5e+18, "half": 6.3e+19}, "with_1e20_defects_per_cm3": {"fall_at_300_K_percent": 58, "added_thermal_resistivity_at_300_K_m_K_per_kW": 2.8, "conductivity_at_300_K_with_part_of_the_scattering_W_per_m_K": {"the change of the bonds alone, as if the guest had no mass": 298}, "other_conductivities_W_per_m_K": {"at 200 K": {"pure": 921, "with_defects": 279}, "at 400 K": {"pure": 317, "with_defects": 161}, "at 600 K": {"pure": 190, "with_defects": 115}, "with boundaries that limit free paths to 20 nm, at 300 K": {"pure": 37.9, "with_defects": 30.5}, "with boundaries that limit free paths to 100 nm, at 300 K": {"pure": 115, "with_defects": 67.9}, "with boundaries that limit free paths to 1000 nm, at 300 K": {"pure": 282, "with_defects": 112}}, "below_which_half_of_the_heat_is_carried_by_relaxation_times_at_300_K": {"frequency_THz": {"pure": 5.7}, "free_path_nm": {"pure": 470}}, "mean_scattering_rates_of_phonons_at_300_K_per_ns": {"2 THz": {"by_the_defects": 0.61, "by_their_bonds_alone": 0.097, "in_the_pure_crystal": 1.9}, "3 THz": {"by_the_defects": 5.9, "by_their_bonds_alone": 0.56, "in_the_pure_crystal": 9.2}, "4 THz": {"by_the_defects": 80, "by_their_bonds_alone": 2.1, "in_the_pure_crystal": 8.1}, "6 THz": {"by_the_defects": 110, "by_their_bonds_alone": 15, "in_the_pure_crystal": 25}, "8 THz": {"by_the_defects": 61, "by_their_bonds_alone": 59, "in_the_pure_crystal": 28}, "12 THz": {"by_the_defects": 74, "by_their_bonds_alone": 90, "in_the_pure_crystal": 100}}}, "lowest_resonance": {"frequency_THz": 4.8}, "the_guest's_neighbours": [{"to": "4 C", "distance_Å": 1.97, "stretching_constant_eV_per_Å2": 9.7}, {"to": "6 Si", "distance_Å": 2.3, "stretching_constant_eV_per_Å2": 5.7}], "principal_stiffnesses_against_moving_that_atom_alone_eV_per_Å2": {"Cu": [15.0, 15.0, 15.0]}}, "HSE06": {"mean_conductivity_at_300_K_without_free_carriers_W_per_m_K": {"pure": 517, "1e17 per cm³": 513, "1e18 per cm³": 488, "1e19 per cm³": 391, "1e20 per cm³": 208, "1e21 per cm³": 66.6}, "defects_per_cm3_that_lower_it_by": {"a tenth": 2.2e+18, "half": 5.5e+19}, "with_1e20_defects_per_cm3": {"fall_at_300_K_percent": 60, "added_thermal_resistivity_at_300_K_m_K_per_kW": 2.9, "conductivity_at_300_K_with_part_of_the_scattering_W_per_m_K": {"the change of the bonds alone, as if the guest had no mass": 320}, "other_conductivities_W_per_m_K": {"at 200 K": {"pure": 986, "with_defects": 285}, "at 400 K": {"pure": 344, "with_defects": 166}, "at 600 K": {"pure": 207, "with_defects": 120}, "with boundaries that limit free paths to 20 nm, at 300 K": {"pure": 39.1, "with_defects": 31.1}, "with boundaries that limit free paths to 100 nm, at 300 K": {"pure": 121, "with_defects": 69.1}, "with boundaries that limit free paths to 1000 nm, at 300 K": {"pure": 305, "with_defects": 114}}, "below_which_half_of_the_heat_is_carried_by_relaxation_times_at_300_K": {"frequency_THz": {"pure": 5.8}, "free_path_nm": {"pure": 510}}, "mean_scattering_rates_of_phonons_at_300_K_per_ns": {"2 THz": {"by_the_defects": 0.59, "by_their_bonds_alone": 0.087, "in_the_pure_crystal": 1.9}, "3 THz": {"by_the_defects": 5.4, "by_their_bonds_alone": 0.5, "in_the_pure_crystal": 8.5}, "4 THz": {"by_the_defects": 59, "by_their_bonds_alone": 1.9, "in_the_pure_crystal": 7.4}, "6 THz": {"by_the_defects": 140, "by_their_bonds_alone": 13, "in_the_pure_crystal": 22}, "8 THz": {"by_the_defects": 67, "by_their_bonds_alone": 56, "in_the_pure_crystal": 28}, "12 THz": {"by_the_defects": 79, "by_their_bonds_alone": 90, "in_the_pure_crystal": 91}}}, "lowest_resonance": {"frequency_THz": 4.9}, "the_guest's_neighbours": [{"to": "4 C", "distance_Å": 1.96, "stretching_constant_eV_per_Å2": 10.1}, {"to": "6 Si", "distance_Å": 2.29, "stretching_constant_eV_per_Å2": 6.0}], "principal_stiffnesses_against_moving_that_atom_alone_eV_per_Å2": {"Cu": [15.7, 15.7, 15.7]}}, "PBEsol": {"mean_conductivity_at_300_K_without_free_carriers_W_per_m_K": {"pure": 463, "1e17 per cm³": 459, "1e18 per cm³": 436, "1e19 per cm³": 349, "1e20 per cm³": 187, "1e21 per cm³": 61.3}, "defects_per_cm3_that_lower_it_by": {"a tenth": 2.2e+18, "half": 5.5e+19}, "with_1e20_defects_per_cm3": {"fall_at_300_K_percent": 60, "added_thermal_resistivity_at_300_K_m_K_per_kW": 3.2, "conductivity_at_300_K_with_part_of_the_scattering_W_per_m_K": {"the change of the bonds alone, as if the guest had no mass": 291}, "other_conductivities_W_per_m_K": {"at 200 K": {"pure": 892, "with_defects": 262}, "at 400 K": {"pure": 306, "with_defects": 147}, "at 600 K": {"pure": 182, "with_defects": 105}, "with boundaries that limit free paths to 20 nm, at 300 K": {"pure": 37.5, "with_defects": 29.8}, "with boundaries that limit free paths to 100 nm, at 300 K": {"pure": 113, "with_defects": 64.9}, "with boundaries that limit free paths to 1000 nm, at 300 K": {"pure": 279, "with_defects": 106}}, "below_which_half_of_the_heat_is_carried_by_relaxation_times_at_300_K": {"frequency_THz": {"pure": 5.5}, "free_path_nm": {"pure": 510}}, "mean_scattering_rates_of_phonons_at_300_K_per_ns": {"2 THz": {"by_the_defects": 0.69, "by_their_bonds_alone": 0.098, "in_the_pure_crystal": 2.6}, "3 THz": {"by_the_defects": 6.6, "by_their_bonds_alone": 0.58, "in_the_pure_crystal": 8.7}, "4 THz": {"by_the_defects": 89, "by_their_bonds_alone": 2.2, "in_the_pure_crystal": 7.2}, "6 THz": {"by_the_defects": 110, "by_their_bonds_alone": 16, "in_the_pure_crystal": 25}, "8 THz": {"by_the_defects": 77, "by_their_bonds_alone": 64, "in_the_pure_crystal": 32}, "12 THz": {"by_the_defects": 65, "by_their_bonds_alone": 87, "in_the_pure_crystal": 100}}}, "lowest_resonance": {"frequency_THz": 4.8}, "the_guest's_neighbours": [{"to": "4 C", "distance_Å": 1.96, "stretching_constant_eV_per_Å2": 9.4}, {"to": "6 Si", "distance_Å": 2.3, "stretching_constant_eV_per_Å2": 5.8}], "principal_stiffnesses_against_moving_that_atom_alone_eV_per_Å2": {"Cu": [14.9, 14.9, 14.9]}}}, "agreement": "At 300 K, 1e20 of these defects per cm³ lower the mean conductivity by 58% in r²SCAN, 60% in HSE06 and 60% in PBEsol. So the methods agree closely on the added resistivity, whose largest value is 1.12 times the smallest. The lowest resonance is at 4.8 THz in r²SCAN, 4.9 THz in HSE06 and 4.8 THz in PBEsol.", "structure": {"host": {"cell_in_Å": {"r²SCAN": {"a": 4.354}, "HSE06": {"a": 4.344}, "PBEsol": {"a": 4.358}}, "sites_in_r²SCAN": [["Si", "4a", 0.0, 0.0, 0.0], ["C", "4c", 0.25, 0.25, 0.25]], "starting_structure": "a measured one from the Crystallography Open Database"}, "the_guest's_place_in_r²SCAN_as_fractions_of_the_cell": [0.5, 0.0, 0.0], "nearby_atoms_in_r²SCAN_in_Å_from_the_guest_with_x_along_a_and_y_in_the_plane_of_a_and_b": [["Cu", 0.0, 0.0, 0.0], ["C", -1.14, 1.13, 1.14], ["C", 1.13, -1.14, 1.14], ["C", -1.14, -1.14, -1.13], ["C", 1.14, 1.14, -1.14], ["Si", -2.3, 0.0, 0.0], ["Si", 0.0, 2.3, 0.0], ["Si", 0.0, 0.0, 2.3], ["Si", 0.0, -2.3, 0.0], ["Si", 2.3, 0.0, 0.0], ["Si", 0.0, 0.0, -2.3]]}, "notes": {"on all the methods": ["These values are for this defect alone, spread at random, with no clusters or precipitates. The higher concentrations may be far more than the crystal can dissolve.", "A charged defect comes with free carriers or with other defects that balance its charge, and their own scattering is left out, as is any heat that carriers conduct. For a shallow dopant, the free carriers can scatter more than the dopant does.", "The charge's pull on the ions is included only within the supercell. In 16 tests in r²SCAN, carrying it on to 11 Å by Coulomb's law typically raised the added resistivity by about 10% (from −4 to +21%), so it's probably a little low here, unless other charges screen that pull. The rates at the lowest frequencies typically rose by half, and at most nearly threefold, while some others fell. In 56 more tests it moved the lowest resonance by over 10% in about a tenth, and at most by a factor of two.", "Spin–orbit coupling is left out.", "In r²SCAN, the added resistivity at 1e20 per cm³ changes by 5.7% without the finest mesh of wavevectors, by relaxation times.", "The pure crystal's own force constants and scattering rates were calculated once beforehand, in 93 core-hours, which the runs below leave out.", "VASP prints its BRMIX warning once in a charged cell's first, rough run, since that starts from neutral atoms' density. That one is harmless."]}, "run_times": ["r²SCAN relaxation in VASP, 2 runs (65 to 217 atoms): 492 to 1,869 s each on 32 vCPUs (AMD EPYC, Intel Xeon).", "r²SCAN relaxation in VASP (65 atoms): 166 s on 16 vCPUs (AMD EPYC).", "r²SCAN force constants in VASP (65 atoms): 579 s on 16 vCPUs (AMD EPYC).", "the change in the force constants, and the supercell's stability, 4 runs: 1 to 3 s each on 4 vCPUs (AMD EPYC, Intel Xeon).", "r²SCAN force constants in VASP, 3 runs (217 atoms): 739 to 1,155 s each on 32 vCPUs (AMD EPYC, Intel Xeon).", "the T-matrix, and the Boltzmann equation in phono3py, 3 runs: 264 to 486 s each on 16 vCPUs (AMD EPYC, Intel Xeon).", "the scattering's phase shifts, for any resonances, 3 runs: 64 to 95 s each on 16 vCPUs (AMD EPYC, Intel Xeon).", "HSE06 relaxation in VASP (65 atoms): 169 s on 16 vCPUs (AMD EPYC).", "HSE06 force constants in VASP (65 atoms): 1,124 s on 16 vCPUs (AMD EPYC).", "PBEsol relaxation in VASP (65 atoms): 52 s on 16 vCPUs (AMD EPYC).", "PBEsol force constants in VASP (65 atoms): 190 s on 16 vCPUs (AMD EPYC)."]}